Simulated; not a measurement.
{"title": "an adsorbed ReCl₂ taking Cl from the terrace, and leaving as ReCl₃, on Re(0001) with 1 Cl on the cell's terrace", "sort": "a metal adatom's uptake of a ligand, and its desorption", "process": "chemical etching, by neutral molecules or atoms in a vacuum, with no ions, light or solvent", "equation": "*ReCl₂ + *Cl → ReCl₃(g)", "notation": "A star marks an atom or group that is bound to the metal, and (g) one molecule in the gas. The adatom is written with every ligand that touches it, whether or not that also touches the terrace.", "surface": "Re(0001), with one Re adatom as *ReCl₂, and 1 further Cl on the terrace in each cell (1.0 per nm²). A learned potential relaxed 240 arrangements, and DFT 3 of the lowest that have just those ligands on the adatom, a further Cl near it and a whole terrace. The lowest that kept those ligands and the terrace in DFT began the search for paths. But the energies count from a form that r²SCAN+rVV10 puts about 0.12 eV lower. It came from a later check, which compared the minima that DFT had already met with any new ones that a learned potential proposed and DFT relaxed, with the further Cl at any distance. Another may be lower still.", "series": [{"series": "A metal's adatom takes a ligand from the terrace and desorbs (the element that it takes: Cl; the atoms of that element that it already has: 2; its other ligands, which are O atoms: 0; the atoms of that element on the cell's terrace: 1)", "what_changes": "the metal and its face", "here": "Re on Re(0001)"}, {"series": "A metal's adatom takes a ligand from the terrace and desorbs (the metal and its face: Re on Re(0001); the atoms of that element that it already has: 2; its other ligands, which are O atoms: 0; the atoms of that element on the cell's terrace: 1)", "what_changes": "the element that it takes", "here": "Cl"}, {"series": "A metal's adatom takes a ligand from the terrace and desorbs (the metal and its face: Re on Re(0001); the element that it takes: Cl; its other ligands, which are O atoms: 0; the atoms of that element on the cell's terrace: 1)", "what_changes": "the atoms of that element that it already has", "here": 2}, {"series": "A metal's adatom takes a ligand from the terrace and desorbs (the metal and its face: Re on Re(0001); the element that it takes: Cl; the atoms of that element that it already has: 2; its other ligands, which are O atoms: 0)", "what_changes": "the atoms of that element on the cell's terrace", "here": 1}], "method": {"slab": "The slab was cut from the bulk crystal, with 4 atomic layers. The lowest 2 are held at the bulk's places. For this record DFT relaxed all but the 32 held atoms of the slab's 68 (Re₆₅Cl₃), in a periodic cell of 11.01 by 11.01 Å at 120° (1.05 nm²) that is 22.5 Å high.", "dft": "Plane-wave PAW DFT, with a cutoff of 510 eV (around which the plane waves fade out), a 3×3 mesh of k-points centred on Γ, Gaussian smearing of 0.2 eV and a dipole correction. Each gas is one molecule in a box, at the same cutoff. Structures were converged on r²SCAN+rVV10's own forces, to 0.03 eV/Å unless a doubt says otherwise, by our optimiser, in which a learned potential only chooses the next point. Each energy is then a single point with a search for lower electronic states, magnetic ones included. The values in rev-vdW-DF2 and RPBE are such single points on r²SCAN+rVV10's structures, and not those methods' own minima or saddles. RPBE has no dispersion term, so can put a state that dispersion binds, as it does a large adsorbed molecule, far too high.", "search": "Paths were searched with the potential PET-MAD (PET-MAD-S 1.6, learned from r²SCAN without spin), with D3(BJ) added. From 2 choices of reacting atoms it relaxed 94 poses with the bonds half made, tried to climb from 2 of them to saddles, and drove the bonds from 26 other starts, and found 2 paths, repeats included. The choices were of these sorts: with Cl pulled along the terrace; with Cl pulled off the terrace. One of the lowest paths was then tried in DFT. Each saddle has a negative curvature in DFT, and was followed down on both sides. A lower path, or another reaction altogether, may exist. Beside those counts, a second search from 20 new starts, with another learned potential, offered DFT one further path. The path that is given came from it. A further search with the first potential set a terrace's Cl down all around the group, and pulled it in from 3 places where it came to rest. That gave no path, or none that looked clearly better, for DFT to follow. The path leaves out a move of over 1 Å on the terrace. So a learned potential tried 274 hops, turns and uptakes, in search of a whole route, with any minima that the terrace's symmetry or an exchange of like atoms relates taken as one. DFT sized 2 routes, by a few steps of relaxation at new minima, and across the proposed modes of new saddles.", "zero_point_terms": "They are harmonic, from the vibrations of 9 atoms at and around the reacting bonds, with all the others held.", "warnings": "The optimiser's points go through the program's interface for dynamics, which can warn of a trajectory's energy whenever the search jumps to an unrelated structure. A real change of electronic state at a given structure shows against its single point, and is then listed as a doubt."}, "known_errors": ["This sort of step hasn't been checked against measurements. In a related check of 14 measured bonds of H, O, Cl and I atoms to metals, r²SCAN+rVV10 overbound by a mean 12% (28% in the four with a halogen), where RPBE erred by 5%.", "In 25 such steps whose site and path were searched again, from other seeds and harder, the barrier moved by a mean 0.09 eV (16%). It fell by 0.1 to 0.2 eV in four, and rose by 0.1 to 0.5 eV in six. ", "Energies are electronic ones, extrapolated to no smearing, with no zero-point, thermal or entropy terms and no spin–orbit coupling. They hold for this slab and coverage, and the slab's size wasn't varied for this case.", "The adatom stands for one that a step edge, an ion or earlier etching has supplied, and the cost of making it isn't included. Real metals often etch through a thicker reacted layer, or as dimers and trimers, which weren't calculated."], "doubts": ["The leaving molecule has an open shell, for which semilocal DFT without spin–orbit coupling is less sure. That bears only on the energies to the gas."], "reacting_bonds": {"mechanism_searched": "The adatom binds one more Cl, which may also stay bound to the terrace. The path ends at the adsorbed ReCl₃, if that has a minimum, and the desorption is then given only as an energy.", "bonds_to_form": ["Re65–Cl68"], "bonds_free_to_break_or_stay": ["Re61–Cl68", "Re49–Cl68"]}, "outcome": "One saddle was found on the path. The step's largest rise is from the surface before the step to the products apart. The barrier counts from before a move of 4.1 Å to the path's start, whose own saddle wasn't located. At the path's end the new ligand is on 3 terrace atoms.", "values": [{"quantity": "barrier", "definition": "The energy of the saddle less that of the surface before the step. The path itself starts 0.59 eV above the latter, and no saddle between those two was converged.", "eV": {"r²SCAN+rVV10": 1.28, "rev-vdW-DF2": 1.15, "RPBE": 0.98}, "agreement": "The slab's 2 methods with dispersion span 0.13 eV, or 10% of r²SCAN+rVV10's value.", "zero_point_term_to_add_eV": {"r²SCAN+rVV10": -0.02}}, {"quantity": "reverse barrier", "definition": "The energy of the saddle less that of the path's end.", "eV": {"r²SCAN+rVV10": 0.1, "rev-vdW-DF2": 0.02, "RPBE": -0.08}, "agreement": "The slab's 2 methods with dispersion span 0.08 eV. RPBE, without dispersion, has the opposite sign to r²SCAN+rVV10.", "zero_point_term_to_add_eV": {"r²SCAN+rVV10": -0.01}}, {"quantity": "largest rise", "definition": "Each method's own largest rise from one state to a later one, between the reactants and the products, among the states that it calculated. In r²SCAN+rVV10 it's from the surface before the step to the products apart.", "eV": {"r²SCAN+rVV10": 6.67, "rev-vdW-DF2": 6.55, "RPBE": 4.6}, "agreement": "The slab's 2 methods with dispersion span 0.12 eV, or 2% of r²SCAN+rVV10's value.", "zero_point_term_to_add_eV": {"r²SCAN+rVV10": -0.04}}, {"quantity": "reaction energy", "definition": "The energy of the products apart less that of the surface before the step. It's negative where the step releases energy. The surface after was relaxed from this path's end, and may not be in its lowest form.", "eV": {"r²SCAN+rVV10": 6.67, "rev-vdW-DF2": 6.55, "RPBE": 4.6}, "agreement": "The slab's 2 methods with dispersion agree on the sign, and span 0.12 eV, or 2% of r²SCAN+rVV10's value. RPBE, without dispersion, has the same sign as r²SCAN+rVV10.", "zero_point_term_to_add_eV": {"r²SCAN+rVV10": -0.04}}, {"quantity": "reaction energy before anything leaves", "definition": "The energy of the path's end less that of the surface before the step. The path's end may not be the adsorbed product's lowest form.", "eV": {"r²SCAN+rVV10": 1.18, "rev-vdW-DF2": 1.13, "RPBE": 1.06}, "agreement": "The slab's 2 methods with dispersion agree on the sign, and span 0.05 eV, or 4% of r²SCAN+rVV10's value. RPBE, without dispersion, has the same sign as r²SCAN+rVV10.", "zero_point_term_to_add_eV": {"r²SCAN+rVV10": -0.01}}, {"quantity": "desorption energy of what leaves", "definition": "The energy of the products apart less that of the path's end. It includes the surface's relaxation afterwards, and no barrier to it was searched for. The path's end may not be the adsorbed product's lowest form.", "eV": {"r²SCAN+rVV10": 5.49, "rev-vdW-DF2": 5.42, "RPBE": 3.55}, "agreement": "The slab's 2 methods with dispersion agree on the sign, and span 0.07 eV, or 1% of r²SCAN+rVV10's value. RPBE, without dispersion, has the same sign as r²SCAN+rVV10.", "zero_point_term_to_add_eV": {"r²SCAN+rVV10": -0.03}}], "rate_constants": {"about": "log₁₀ of rates in s⁻¹ over one saddle at one site, by harmonic transition-state theory. Each takes its method's energies, and r²SCAN+rVV10's quantum vibrations of the atoms that the zero-point terms cover, with those under 50 cm⁻¹ raised to that. The spread is that of the methods with dispersion. It isn't the whole error, since tunnelling, other paths, anharmonic motion and the other atoms' entropy are left out. None is given where a barrier is too low for the theory, or from a molecule that the method binds by under 3kT. They haven't been checked against measurements, and aren't rates of growth or etching.", "tables": [{"of": "From the surface before the step over the saddle. The products lie above this saddle, so the whole step can be far slower.", "rates": [{"celsius": 25, "log10_per_second": {"r²SCAN+rVV10": -8.4, "rev-vdW-DF2": -6.1, "RPBE": -3.2}, "spread_in_decades": 2.3}, {"celsius": 250, "log10_per_second": {"r²SCAN+rVV10": 0.9, "rev-vdW-DF2": 2.2, "RPBE": 3.9}, "spread_in_decades": 1.3}, {"celsius": 600, "log10_per_second": {"r²SCAN+rVV10": 5.9, "rev-vdW-DF2": 6.7, "RPBE": 7.6}, "spread_in_decades": 0.8}]}, {"of": "Backwards from the path's end over the saddle.", "rates": [{"celsius": 25, "log10_per_second": {"r²SCAN+rVV10": 11.0, "rev-vdW-DF2": null, "RPBE": null}}, {"celsius": 250, "log10_per_second": {"r²SCAN+rVV10": 11.7, "rev-vdW-DF2": null, "RPBE": null}}, {"celsius": 600, "log10_per_second": {"r²SCAN+rVV10": 12.1, "rev-vdW-DF2": null, "RPBE": null}}]}]}, "notes": ["A separate search found no form of the adsorbed product that lies more than 0.05 eV below the path's end in r²SCAN+rVV10."], "states": {"about": "All of these are r²SCAN+rVV10's, unless a key names another method. An atom's number is its place in the cell, and a bonded neighbour is any atom within about 1.3 times the sum of the covalent radii, which at a saddle can be a mere contact. Energies count from the surface before the step, with any arriving gas far away. An imaginary wavenumber is from DFT's curvature along a direction that the optimiser's model gave, so its size is a lower limit. Atoms' moments are Hirshfeld's. Where a molecule has no bound empty level, its LUMO is a state of its box. A d band's centre is taken from 10 eV below the Fermi level to 5 eV above. The dipole is the whole cell's, and is positive where its positive end is on top.", "in_order": [{"state": "the surface before the step", "is": "a minimum", "energy_eV": 0.0, "lengths_Å": {"Re65–Cl68": 5.57, "Re61–Cl68": 2.52, "Re49–Cl68": 4.63}, "bonded_neighbours_Å": {"Re49": "9 Re at 2.61 to 2.77", "Re61": "Cl68 2.52, 9 Re at 2.63 to 2.84", "Re65": "Cl66 2.29, Cl67 2.32, Re55 2.37, Re59 2.37, Re54 3.01, Re60 3.04", "Cl68": "Re62 2.50, Re57 2.52, Re61 2.52"}, "bader_charges_e": {"Re49": -0.04, "Re61": 0.08, "Re65": 0.48, "Cl68": -0.55}, "work_function_eV": 4.79, "d_band_centres_from_the_fermi_level_eV": {"Re49": -0.72, "Re61": -0.81, "Re65": -1.21}, "dipole_e_Å": 0.29}, {"state": "the path's start", "is": "a minimum", "energy_eV": 0.59, "lengths_Å": {"Re65–Cl68": 3.95, "Re61–Cl68": 3.71, "Re49–Cl68": 2.46}, "other_bonds_since_the_reactants": "Re50–Cl68 and Re54–Cl68 formed, and Re54–Cl67, Re57–Cl68 and Re62–Cl68 parted"}, {"state": "the saddle", "is": "a saddle", "energy_eV": 1.28, "lengths_Å": {"Re65–Cl68": 2.76, "Re61–Cl68": 4.37, "Re49–Cl68": 3.38}, "angles_deg": {"Re61–Cl68–Re65": 142, "Re49–Cl68–Re65": 129}, "imaginary_wavenumber_per_cm": 73, "bonded_neighbours_Å": {"Re49": "9 Re at 2.60 to 2.77", "Re61": "9 Re at 2.59 to 2.78", "Re65": "Cl67 2.31, Cl66 2.31, Cl68 2.76, Re59 2.38, Re55 2.45, Re60 2.88, Re54 3.24", "Cl68": "Re54 2.50, Re50 2.54, Re65 2.76"}, "bader_charges_e": {"Re49": -0.03, "Re61": -0.03, "Re65": 0.68, "Cl68": -0.52}, "work_function_eV": 5.46, "dipole_e_Å": -0.1, "other_bonds_since_the_reactants": "Re50–Cl68 and Re54–Cl68 formed, and Re54–Cl67, Re57–Cl68 and Re62–Cl68 parted"}, {"state": "the path's end", "is": "a minimum", "energy_eV": 1.18, "lengths_Å": {"Re65–Cl68": 2.48, "Re61–Cl68": 4.94, "Re49–Cl68": 3.96}, "bonded_neighbours_Å": {"Re49": "9 Re at 2.61 to 2.77", "Re61": "9 Re at 2.60 to 2.80", "Re65": "Cl67 2.31, Cl66 2.43, Cl68 2.48, Re59 2.39, Re55 2.56, Re60 2.59", "Cl68": "Re65 2.48, Re55 2.55, Re54 2.61, Re50 2.85"}, "bader_charges_e": {"Re49": -0.05, "Re61": -0.01, "Re65": 0.65, "Cl68": -0.52}, "work_function_eV": 5.39, "dipole_e_Å": -0.05, "other_bonds_since_the_reactants": "Re50–Cl68, Re54–Cl68, Re55–Cl68 and Re64–Cl66 formed, and Re54–Re65, Re54–Cl67, Re57–Cl68 and Re62–Cl68 parted"}, {"state": "the surface after the step", "is": "a minimum", "bonded_neighbours_Å": {"Re49": "9 Re at 2.63 to 2.75", "Re61": "9 Re at 2.63 to 2.75"}, "bader_charges_e": {"Re49": -0.08, "Re61": -0.08}, "work_function_eV": 5.12, "dipole_e_Å": 0.11}, {"state": "the leaving gas", "is": "a molecule of ReCl₃", "lengths_Å": {"Re65–Cl68": 2.24}, "bonded_neighbours_Å": {"Re65": "Cl67 2.24, Cl68 2.24, Cl66 2.24", "Cl68": "Re65 2.24"}, "bader_charges_e": {"Re65": 1.43, "Cl68": -0.46}, "moments_muB": {"molecule": 4.0, "Re65": 3.31, "Cl66": 0.25, "Cl68": 0.25, "Cl67": 0.18}, "homo_lumo_gap_eV": {"r²SCAN+rVV10": 1.49}}]}, "structures": {"about": "Positions in Å of the reacting groups and the atoms that hold them, with the vacuum along +z. The minima and saddles are r²SCAN+rVV10's. The slab is periodic in its plane, so two bonded atoms may be printed a cell apart.", "the path's start": "Re49 1.38 0.80 12.65; Re50 0.00 3.16 12.66; Re54 2.74 3.19 12.68; Re55 1.28 5.59 12.75; Re59 4.20 5.53 12.73; Re60 2.76 8.00 12.69; Re61 4.12 10.32 12.57; Re64 5.53 7.93 12.55; Re65 2.77 5.96 14.58; Cl66 2.80 8.17 15.25; Cl67 2.81 4.68 16.45; Cl68 1.32 2.28 14.62", "the saddle": "Re49 1.39 0.77 12.59; Re50 -0.01 3.15 12.68; Re54 2.75 3.17 12.66; Re55 1.24 5.59 12.66; Re59 4.22 5.55 12.73; Re60 2.75 7.97 12.72; Re61 4.14 10.33 12.58; Re64 5.51 7.92 12.57; Re65 2.75 5.78 14.58; Cl66 2.93 7.99 15.23; Cl67 3.40 4.99 16.65; Cl68 1.42 3.36 14.76", "the path's end": "Re49 1.37 0.79 12.60; Re50 -0.02 3.17 12.60; Re54 2.79 3.16 12.62; Re55 1.30 5.61 12.71; Re59 4.20 5.52 12.72; Re60 2.68 7.98 12.74; Re61 4.13 10.35 12.58; Re64 5.51 7.92 12.62; Re65 2.91 6.21 14.61; Cl66 4.07 8.33 14.82; Cl67 3.39 5.88 16.85; Cl68 1.61 4.11 14.75"}, "run_times": ["search for an adatom's site with the learned potential PET-MAD and D3(BJ), 2 runs (68 atoms): 413 to 789 s each on 16 vCPUs (AMD EPYC).", "r²SCAN+rVV10 relaxation, with the learned potential PET-MAD choosing the steps, 9 runs (64 to 68 atoms): 224 to 574 s each on 16 vCPUs (AMD EPYC, AMD EPYC 9755, Intel Xeon, Intel Xeon 6975P-C).", "r²SCAN+rVV10 single point, with a search for lower electronic states, 12 runs (64 to 68 atoms): 434 to 1,466 s each on 16 vCPUs (AMD EPYC, AMD EPYC 9755, Intel Xeon, Intel Xeon 6975P-C).", "r²SCAN+rVV10 relaxations of a molecule in the DFT code, from several shapes and spins (4 atoms): 2,281 s on 8 vCPUs (Intel Xeon).", "search for the step's paths with the learned potential PET-MAD and D3(BJ) (68 atoms): 2,989 s on 16 vCPUs (AMD EPYC).", "starts for a second search with the learned potential PET-MAD and D3(BJ) (68 atoms): 421 s on 8 vCPUs (AMD EPYC).", "searches for saddles and their ends with a learned potential, and not DFT, 6 runs (68 atoms): 36 to 250 s each on one shared H100.", "single points on a second search's paths with the learned potential PET-MAD and D3(BJ) (68 atoms): 49 s on 4 vCPUs (AMD EPYC).", "r²SCAN+rVV10 search for saddles and their ends in the DFT code, with the learned potential PET-MAD choosing the steps (68 atoms): 1,267 s on 16 vCPUs (AMD EPYC).", "r²SCAN+rVV10 relaxation of a molecule in the DFT code, with the learned potential PET-MAD choosing the steps, 2 runs (4 atoms): 89 to 270 s each on 8 vCPUs (Intel Xeon).", "r²SCAN+rVV10 single point of a molecule in the DFT code, with a search for lower electronic states, 2 runs (4 atoms): 112 to 167 s each on 8 vCPUs (Intel Xeon).", "rev-vdW-DF2 single point of a molecule in the DFT code, with a search for lower electronic states (4 atoms): 66 s on 8 vCPUs (Intel Xeon).", "RPBE single point of a molecule in the DFT code, with a search for lower electronic states (4 atoms): 45 s on 8 vCPUs (Intel Xeon).", "rev-vdW-DF2 single point, with a search for lower electronic states, 2 runs (68 atoms): 385 to 495 s each on 16 vCPUs (AMD EPYC 9755, Intel Xeon).", "RPBE single point, with a search for lower electronic states, 2 runs (68 atoms): 219 to 473 s each on 16 vCPUs (AMD EPYC, AMD EPYC 9755).", "rev-vdW-DF2 single points on 3 structures in the DFT code, with a search for lower electronic states (68 atoms): 797 s on 16 vCPUs (AMD EPYC).", "RPBE single points on 3 structures in the DFT code, with a search for lower electronic states (68 atoms): 2,152 s on 16 vCPUs (Intel Xeon).", "r²SCAN+rVV10 force constants by finite differences in the DFT code, 4 runs (64 to 68 atoms): 1,027 to 2,520 s each on 16 vCPUs (AMD EPYC 9755, Intel Xeon).", "r²SCAN+rVV10 force constants by finite differences in the DFT code (4 atoms): 417 s on 8 vCPUs (Intel Xeon).", "search for paths from an adatom's other sides with the learned potential PET-MAD and D3(BJ) (68 atoms): 1,235 s on 16 vCPUs (AMD EPYC).", "relaxations with a learned potential, and not DFT (68 atoms): 1 s on one shared H100.", "r²SCAN+rVV10 rough relaxation of a proposed saddle across its mode in the DFT code, with the learned potential PET-MAD choosing the steps, 4 runs (68 atoms): 159 to 241 s each on 16 vCPUs (AMD EPYC 9755).", "r²SCAN+rVV10 rough relaxation of a proposed minimum in the DFT code, with the learned potential PET-MAD choosing the steps, 2 runs (68 atoms): 214 to 240 s each on 16 vCPUs (AMD EPYC 9755)."]}